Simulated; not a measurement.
{"material": "amorphous SiO₂/largely crystalline HfO₂ with an oxide layer of 50% Dy and 50% Sm", "family": "dipole layers between amorphous silica and largely crystalline hafnia", "design": {"dopant": "Dy", "codopant": "Sm", "share": 50}, "added_cations_1e14_per_cm2": {"Dy": 3.63, "Sm": 3.63}, "method": "Learned potentials made this structure. NEP89 quenched the two films, and PET-MAD relaxed them, and then, with every mass set to 25 u, melted the middle of the stack at 5000 K, held it at 3200 K for 4.5 ps, cooled it to 1400 K in 9 ps and then to 100 K, and relaxed it. r²SCAN in our DFT code at 500 eV (PAW, Γ point, dipole correction) then relaxed it for up to 12 steps, towards 0.12 eV/Å. Atoms tagged 0 stayed where the potentials put them, and those tagged 2 moved as one body. The undoped stacks' and crystalline oxides' values were calculated beforehand in our DFT code, with the same PAW files. A threshold shift is the vacuum step of a blank, which is the same stack with a layer of HfO₂, less this stack's. The learned potential is poor for open 4f shells, so it melted Y in place of Dy, and only the DFT relaxation tells the two apart. There Dy is trivalent, with its 4f electrons held in the core, so their levels are left out of the gap. The learned potential is poor for open 4f shells, so it melted Y in place of Sm, and only the DFT relaxation tells the two apart. There Sm is trivalent, with its 4f electrons held in the core, so their levels are left out of the gap.", "check_against_measurements": "This method missed its check: for six elements, differences between mean shifts were 0.32 V off, where 0.25 was allowed and predicting no change gives 0.44. That supports a large change's direction, and not its size. The other quantities are unchecked. Measured with Dy alone, in other stacks: about −0.25 V from a 1 nm cap, of which an unknown share reached the interface (Van Elshocht et al., Journal of Vacuum Science and Technology B 27, 209, 2009). No measured shift was compared for Sm.", "limits": "There is no silicon channel, gate metal or fixed charge, and the layer was put at the interface by hand. The potentials have no explicit long-range electrostatics. PET-MAD's energies favour large dipoles more than r²SCAN's do, so it probably exaggerates differences between layers. The slab's free faces can set its gap. The melt's height is fixed by an assumed volume for each oxide, which the added thickness mostly repeats.", "note": "This is one small glass. Its step scatters from glass to glass by 0.6 to 1.2 V, depending on the layer, so only the mean of many is a prediction. A state's shares are as our DFT code divides it among the atoms, and another division would give other shares.", "caution": "Some of these results are doubtful; see the notes after them.", "zero_of_the_shifts": "The blank only adds HfO₂ to HfO₂, which should shift nothing, yet its vacuum step lies 0.26 ± 0.05 V from that of the stack with no layer, for an unknown cause. So the zero of these shifts is unsure by about that much, and those from the blank were mostly more negative than the measured ones.", "threshold_shift_of_all_cells_V": {"mean": -0.524, "standard_error": 0.077, "cells": 128, "mean_from_the_stack_with_no_layer": -0.259}, "r2SCAN": {"vacuum_step_hafnia_less_silica_eV": -0.324, "slab_gap_eV": 4.058, "highest_filled_state_shares": {"O": 0.95, "Si": 0.0, "Hf": 0.05, "Sm": 0.0, "Dy": 0.0}, "lowest_empty_state_shares": {"O": 0.55, "Si": 0.04, "Hf": 0.09, "Sm": 0.17, "Dy": 0.15}, "threshold_shift_V": -1.247, "largest_force_left_eV_per_angstrom": 0.063, "dopants": {"Dy": {"effective_coordination_number": 5.24, "oxygen_bond_angstrom": 2.239, "share_of_its_oxygens_on_Si": 0.42, "share_of_its_oxygens_on_Hf": 0.68}, "Sm": {"effective_coordination_number": 4.97, "oxygen_bond_angstrom": 2.283, "share_of_its_oxygens_on_Si": 0.48, "share_of_its_oxygens_on_Hf": 0.62}}, "Si_O_Si_bridges": 39, "oxygens_on_one_Si": 18, "O_O_bonds": 0}, "structure_from_the_learned_potentials": {"cell_angstrom": [10.5, 10.5, 29.0], "elements": "O Si Si O O Si Si O O Si O O O O O O Si Si O O O O O Si O O O O O Si O O Si Si Si O O O O O Si O Si O O Si O Si O O O O O O Si Si Si O Si O Si O O O O O Si Si Si O O O O O O O Hf O O Hf Hf O Hf O Hf O O Hf O O O Hf O O Hf O Hf O O Hf O O O O Hf O O O Hf Hf O O O Hf O Hf O Hf O O O Hf O Hf O Hf O O O Hf O O Hf O O Hf O Hf O O O Hf O O O Sm O O Sm O O O O Dy O O Dy Dy O O O Dy Sm Sm", "tags": "01110110100100100000110011110000010110001101001101000110001101001101100012212112121121211212222111121122221221122221211121122112121112212211212211111111111111111111", "positions_angstrom": [[3.617, 1.126, 7.27], [0.33, 0.693, 11.561], [6.834, 1.946, 11.145], [7.98, 1.237, 10.177], [2.63, 7.328, 5.443], [7.094, 6.272, 11.421], [2.823, 2.379, 11.229], [6.095, 4.151, 5.68], [7.07, 7.872, 11.692], [1.507, 3.139, 6.066], [9.418, 0.23, 5.897], [1.946, 8.104, 9.92], [2.141, 4.634, 5.827], [0.182, 6.115, 5.889], [5.931, 2.73, 10.029], [10.441, 2.784, 5.733], [6.279, 2.517, 5.87], [1.749, 6.162, 6.219], [7.219, 9.412, 6.748], [8.988, 1.961, 7.82], [4.2, 9.986, 13.294], [9.574, 0.545, 12.513], [2.459, 2.173, 5.169], [8.832, 9.543, 6.849], [6.306, 5.707, 12.738], [4.403, 7.83, 11.131], [9.95, 7.937, 10.81], [1.678, 7.324, 12.395], [9.32, 8.074, 6.453], [2.61, 7.685, 8.538], [4.846, 8.746, 6.21], [6.202, 2.205, 7.469], [6.778, 5.261, 6.67], [9.849, 6.615, 14.872], [9.443, 6.507, 6.825], [0.009, 1.057, 10.007], [6.87, 3.067, 12.313], [1.699, 2.822, 7.661], [9.465, 6.393, 8.456], [7.808, 2.2, 5.418], [0.642, 8.935, 16.377], [6.03, 6.059, 10.193], [3.26, 8.761, 5.986], [0.647, 5.701, 10.395], [5.09, 1.649, 5.154], [9.194, 1.832, 6.195], [2.987, 1.559, 9.799], [1.009, 8.25, 11.251], [9.324, 9.931, 8.348], [8.515, 5.731, 10.894], [3.969, 6.852, 8.852], [2.619, 8.9, 7.464], [6.53, 4.688, 8.17], [1.133, 9.769, 11.735], [5.639, 0.257, 13.464], [3.077, 2.262, 8.297], [6.088, 8.315, 7.116], [6.265, 6.781, 6.626], [9.772, 6.378, 10.076], [2.546, 3.835, 10.75], [3.602, 1.123, 5.639], [3.942, 2.399, 12.432], [8.343, 5.433, 6.326], [1.749, 6.509, 7.826], [6.256, 0.644, 11.978], [0.283, 5.367, 14.37], [5.746, 3.326, 8.547], [9.165, 0.929, 9.085], [5.208, 7.397, 9.811], [5.972, 8.356, 8.749], [3.092, 10.142, 5.136], [4.138, 3.494, 8.397], [9.062, 7.472, 13.795], [0.442, 7.873, 21.84], [0.49, 9.625, 23.795], [4.602, 9.8, 19.743], [1.856, 9.623, 22.32], [3.554, 5.365, 12.949], [2.476, 5.259, 15.806], [7.105, 2.616, 22.339], [0.569, 7.91, 19.697], [5.694, 0.871, 21.85], [5.209, 3.985, 13.12], [1.759, 0.922, 18.242], [9.697, 4.367, 23.431], [6.55, 6.084, 20.117], [8.549, 9.62, 23.861], [7.979, 6.206, 17.86], [9.518, 2.7, 16.37], [8.216, 4.366, 22.052], [3.89, 7.349, 14.911], [7.105, 6.117, 22.338], [3.292, 9.621, 23.855], [8.551, 6.12, 23.86], [1.856, 2.622, 22.318], [9.689, 2.158, 19.344], [5.664, 7.977, 19.675], [7.415, 0.641, 18.15], [5.213, 4.159, 15.049], [7.108, 9.618, 22.334], [7.034, 9.562, 20.167], [6.932, 8.046, 18.015], [5.735, 2.616, 23.811], [5.69, 4.366, 21.852], [1.855, 6.123, 22.32], [2.971, 7.873, 22.036], [1.369, 3.86, 17.993], [8.22, 7.868, 22.047], [9.695, 7.869, 23.43], [5.851, 4.138, 19.349], [9.319, 7.282, 18.962], [5.691, 7.862, 21.852], [8.55, 2.616, 23.864], [9.697, 0.87, 23.429], [5.736, 6.115, 23.811], [0.526, 0.801, 19.795], [0.44, 4.372, 21.839], [5.768, 0.951, 19.565], [6.999, 2.629, 20.141], [6.155, 5.481, 17.683], [0.492, 2.622, 23.796], [8.372, 2.517, 17.885], [8.952, 6.189, 16.146], [4.438, 4.37, 23.433], [5.734, 9.619, 23.802], [2.865, 2.599, 18.608], [1.372, 6.156, 20.142], [2.974, 0.871, 22.034], [8.582, 4.461, 18.641], [4.438, 7.869, 23.433], [1.315, 8.365, 17.778], [5.36, 1.391, 14.607], [8.36, 9.408, 18.403], [2.969, 4.375, 22.037], [0.491, 6.12, 23.797], [4.88, 2.571, 16.259], [0.444, 0.876, 21.839], [4.44, 0.869, 23.431], [1.806, 9.546, 20.182], [4.16, 7.578, 18.388], [8.222, 0.869, 22.044], [2.271, 6.367, 14.233], [3.293, 2.622, 23.847], [3.293, 6.123, 23.852], [6.393, 2.927, 17.599], [8.45, 9.168, 12.726], [9.804, 9.711, 19.714], [4.119, 3.985, 17.763], [0.928, 3.672, 15.926], [4.388, 1.116, 17.777], [4.484, 2.626, 19.888], [1.554, 1.676, 12.123], [1.663, 2.601, 20.261], [3.133, 9.661, 18.196], [6.617, 9.529, 13.917], [9.634, 9.389, 16.773], [2.665, 0.75, 14.168], [5.175, 7.865, 13.171], [2.826, 2.331, 15.667], [0.638, 7.621, 15.344], [1.686, 9.969, 15.678], [4.262, 6.037, 16.782], [2.71, 5.844, 10.905], [0.111, 4.306, 19.668]]}, "structure_after_r2SCAN": {"cell_angstrom": [10.5, 10.5, 29.0], "elements": "O Si Si O O Si Si O O Si O O O O O O Si Si O O O O O Si O O O O O Si O O Si Si Si O O O O O Si O Si O O Si O Si O O O O O O Si Si Si O Si O Si O O O O O Si Si Si O O O O O O O Hf O O Hf Hf O Hf O Hf O O Hf O O O Hf O O Hf O Hf O O Hf O O O O Hf O O O Hf Hf O O O Hf O Hf O Hf O O O Hf O Hf O Hf O O O Hf O O Hf O O Hf O Hf O O O Hf O O O Sm O O Sm O O O O Dy O O Dy Dy O O O Dy Sm Sm", "tags": "01110110100100100000110011110000010110001101001101000110001101001101100012212112121121211212222111121122221221122221211121122112121112212211212211111111111111111111", "positions_angstrom": [[3.617, 1.126, 7.27], [0.343, 0.621, 11.569], [6.93, 1.915, 11.066], [8.068, 1.251, 10.111], [2.63, 7.328, 5.443], [7.145, 6.18, 11.361], [2.87, 2.231, 11.202], [6.095, 4.151, 5.68], [7.212, 7.781, 11.605], [1.507, 3.139, 6.066], [9.418, 0.23, 5.897], [1.939, 8.18, 9.883], [2.141, 4.634, 5.827], [0.182, 6.115, 5.889], [5.962, 2.726, 10.013], [10.441, 2.784, 5.733], [6.279, 2.517, 5.87], [1.749, 6.162, 6.219], [7.219, 9.412, 6.748], [8.988, 1.961, 7.82], [4.458, 9.949, 13.307], [9.581, 0.696, 12.498], [2.459, 2.173, 5.169], [8.832, 9.543, 6.849], [6.408, 5.629, 12.698], [4.483, 7.916, 11.131], [9.98, 7.762, 10.792], [1.822, 7.162, 12.272], [9.32, 8.074, 6.453], [2.61, 7.685, 8.538], [4.846, 8.746, 6.21], [6.202, 2.205, 7.469], [6.778, 5.261, 6.67], [10.126, 6.317, 14.631], [9.443, 6.507, 6.825], [0.102, 0.966, 9.989], [7.048, 3.015, 12.225], [1.699, 2.822, 7.661], [9.465, 6.393, 8.456], [7.808, 2.2, 5.418], [0.974, 8.626, 16.15], [5.988, 6.031, 10.192], [3.26, 8.761, 5.986], [0.682, 5.604, 10.273], [5.09, 1.649, 5.154], [9.194, 1.832, 6.195], [3.089, 1.487, 9.749], [1.04, 8.088, 11.225], [9.324, 9.931, 8.348], [8.518, 5.562, 10.799], [3.969, 6.852, 8.852], [2.619, 8.9, 7.464], [6.53, 4.688, 8.17], [0.865, 9.562, 11.855], [5.901, 0.226, 13.337], [3.077, 2.262, 8.297], [6.088, 8.315, 7.116], [6.265, 6.781, 6.626], [9.784, 6.251, 10.042], [2.214, 3.584, 10.797], [3.602, 1.123, 5.639], [4.06, 2.336, 12.301], [8.343, 5.433, 6.326], [1.749, 6.509, 7.826], [6.341, 0.577, 11.805], [0.585, 5.149, 14.018], [5.746, 3.326, 8.547], [9.245, 0.923, 9.064], [5.218, 7.409, 9.818], [5.972, 8.356, 8.749], [3.092, 10.142, 5.136], [4.138, 3.494, 8.397], [9.193, 7.18, 13.686], [0.958, 7.543, 21.543], [1.007, 9.294, 23.497], [5.069, 9.497, 19.465], [2.373, 9.292, 22.022], [3.72, 5.138, 12.773], [2.71, 5.102, 15.653], [7.622, 2.286, 22.041], [1.078, 7.504, 19.418], [6.21, 0.54, 21.552], [5.382, 3.854, 13.06], [2.141, 0.593, 17.945], [10.213, 4.036, 23.133], [7.072, 5.791, 19.832], [9.065, 9.29, 23.563], [8.397, 5.856, 17.666], [9.768, 2.336, 16.031], [8.733, 4.035, 21.754], [4.151, 7.181, 14.757], [7.622, 5.786, 22.041], [3.808, 9.29, 23.557], [9.067, 5.79, 23.563], [2.372, 2.291, 22.02], [10.068, 1.724, 18.977], [6.132, 7.682, 19.416], [7.685, 0.338, 17.805], [5.409, 4.101, 14.972], [7.625, 9.288, 22.036], [7.514, 9.242, 19.894], [7.482, 7.719, 17.795], [6.252, 2.286, 23.513], [6.206, 4.035, 21.554], [2.371, 5.792, 22.022], [3.488, 7.543, 21.738], [1.67, 3.522, 17.701], [8.736, 7.538, 21.749], [10.212, 7.538, 23.132], [6.302, 3.854, 19.09], [9.987, 6.439, 18.839], [6.207, 7.531, 21.554], [9.066, 2.285, 23.566], [10.214, 0.539, 23.132], [6.252, 5.784, 23.513], [0.937, 0.438, 19.509], [0.956, 4.041, 21.541], [6.112, 0.71, 19.305], [7.424, 2.274, 19.86], [6.539, 5.219, 17.442], [1.009, 2.292, 23.498], [8.708, 2.158, 17.593], [9.391, 5.758, 15.954], [4.955, 4.04, 23.135], [6.251, 9.288, 23.504], [3.185, 2.307, 18.32], [2.019, 5.836, 19.88], [3.49, 0.54, 21.736], [8.774, 4.036, 18.397], [4.955, 7.539, 23.135], [1.731, 8.031, 17.479], [5.787, 1.478, 14.344], [8.718, 9.225, 18.152], [3.486, 4.044, 21.739], [1.008, 5.79, 23.499], [5.214, 2.393, 16.084], [0.961, 0.546, 21.541], [4.956, 0.538, 23.133], [2.283, 9.218, 19.87], [4.63, 7.319, 18.133], [8.738, 0.538, 21.746], [2.536, 6.19, 14.083], [3.809, 2.291, 23.549], [3.809, 5.793, 23.554], [6.736, 2.646, 17.36], [8.754, 9.039, 12.655], [10.266, 9.265, 19.37], [4.457, 3.75, 17.565], [1.16, 3.415, 15.592], [4.738, 0.847, 17.49], [4.877, 2.333, 19.61], [1.728, 1.364, 12.104], [2.063, 2.248, 19.97], [3.562, 9.357, 17.939], [6.863, 9.498, 13.806], [9.973, 9.08, 16.53], [2.809, 0.553, 14.048], [5.4, 7.862, 13.108], [3.153, 2.101, 15.487], [0.891, 7.364, 15.077], [1.954, 9.686, 15.429], [4.603, 5.758, 16.565], [2.797, 5.589, 10.732], [0.403, 4.122, 19.389]]}, "notes_on_the_results": {"known_limit": "Where our DFT code holds a lanthanide's 4f shell in the core, it uses pslibrary's PAW files with an added f projector. That projector was set by agreement with VASP, so a repeat in VASP isn't wholly independent. "}, "run_times": ["melt and quench of 2 cells with the learned potential PET-MAD, 64 runs (164 atoms): 3,714 to 6,602 s each on 4 vCPUs (AMD EPYC).", "r²SCAN relaxation in our DFT code, 128 runs (164 atoms): 125 to 1,239 s each on 16 vCPUs (AMD EPYC, Intel Xeon).", "HSE06 single point in our DFT code, 4 runs (164 atoms): 522 to 854 s each on 16 vCPUs (AMD EPYC, Intel Xeon)."]}